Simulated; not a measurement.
{"series": "Ni(tmeda)Cl2* + AlH2* → Ni(tmeda)Cl* + AlH2Cl* (tmeda is tetramethylethylenediamine, C6H16N2), on the clean faces of conductors", "what_changes": "the face", "about": "These values are gathered from the members' own records, and the series may have further members that aren't given here. A pair of members is compared in the methods that have both. The methods disagree on it if two put it in opposite orders, each by more than any stated margin, and it's otherwise too close to tell if one is within that margin. Signs are counted likewise. A percentage is null where the mean size is within the margin. Agreement between methods doesn't show that they're right.", "quantities": [{"quantity": "the reaction's energy, in eV", "methods_and_checks": ["Plane-wave PAW DFT. rev-vdW-DF2 made the structures and vibrations, from starts that learned potentials proposed, and r²SCAN+rVV10, optB88-vdW and RPBE are single points on those structures. optB88-vdW is close kin to rev-vdW-DF2, so their agreement shows little, and RPBE has no dispersion, so it binds large fragments too weakly. A star marks what is adsorbed. Each fragment is alone in its cell on a clean face, where a film that grows is crowded and rough. Energies are electronic, with no zero-point energy unless they say so. Against 9 binding energies of H, O and small molecules on Ru, Rh and Ir, derived from measurements, the mean absolute error was 0.33 eV (29% of the mean size) in rev-vdW-DF2, 0.49 (43%) in r²SCAN+rVV10, 0.33 (29%) in optB88-vdW and 0.29 (25%) in RPBE. In rev-vdW-DF2, all of them were too strong. RPBE's error is mostly that of NH₃ and two alkanes, which it binds too weakly or not at all. In rev-vdW-DF2, 7 differences between them of over 0.2 eV (0.61 on average) were 25% off, and 100% had the right sign. So rev-vdW-DF2 missed our pass mark (0.2 eV and 25%, with differences under 50% off and 85% right in sign). Trends between faces are barely tested. No measured case had a halogen, a precursor or a large ligand, or was on Mo or a compound. In all 26 whole reactions that were checked against tabulated enthalpies (of metal halides, carbonyls and RuO₄), all four methods put the way from the gaseous precursor to the film too far uphill, by a mean 1.6 to 1.9 eV a molecule (47% to 57% of the mean size). Their spread doesn't show this error, and how it's shared among the steps is unknown."], "members": [{"member": "NiAl(100)", "rev-vdW-DF2": -0.13, "r²SCAN+rVV10": -0.12, "optB88-vdW": -0.11, "RPBE": -0.32}, {"member": "NiAl(110)", "note": "Ni(tmeda)Cl2* is taken as it lands from the gas, with no full bond from its Ni to the slab. A form with one may be much lower, and may be the one in which it lands on another face.", "rev-vdW-DF2": -1.45, "r²SCAN+rVV10": -1.17, "optB88-vdW": -1.4, "RPBE": -1.24}, {"member": "Ni₂Al₃(10-11)", "rev-vdW-DF2": -0.49, "r²SCAN+rVV10": -0.45, "optB88-vdW": -0.54, "RPBE": -0.73}], "agreement": {"margin": 0.05, "all methods but RPBE": {"on_each_member's_sign": {"agree": 3, "disagree": 0}, "on_each_pair's_order": {"agree": 3, "disagree": 0}}, "all methods": {"on_each_member's_sign": {"agree": 3, "disagree": 0}, "on_each_pair's_order": {"agree": 3, "disagree": 0}}, "r²SCAN+rVV10 against rev-vdW-DF2": {"on_each_member's_sign": {"agree": 3, "disagree": 0}, "on_each_pair's_order": {"agree": 3, "disagree": 0}, "mean_difference": 0.11, "mean_absolute_difference_as_percent_of_the_mean_size": 15.9, "mean_absolute_difference_in_changes_between_members_as_percent_of_their_mean_size": 20.5}, "optB88-vdW against rev-vdW-DF2": {"on_each_member's_sign": {"agree": 3, "disagree": 0}, "on_each_pair's_order": {"agree": 3, "disagree": 0}, "mean_difference": 0.00667, "mean_absolute_difference_as_percent_of_the_mean_size": 5.8, "mean_absolute_difference_in_changes_between_members_as_percent_of_their_mean_size": 7.6}, "RPBE against rev-vdW-DF2": {"on_each_member's_sign": {"agree": 3, "disagree": 0}, "on_each_pair's_order": {"agree": 3, "disagree": 0}, "mean_difference": -0.0733, "mean_absolute_difference_as_percent_of_the_mean_size": 30.9, "mean_absolute_difference_in_changes_between_members_as_percent_of_their_mean_size": 34.1}}}, {"quantity": "the barrier, as the rise from the reactants to the highest of them, the top and the products, in eV", "methods_and_checks": ["Plane-wave PAW DFT. rev-vdW-DF2 made the structures and vibrations, from starts that learned potentials proposed, and r²SCAN+rVV10, optB88-vdW and RPBE are single points on those structures. optB88-vdW is close kin to rev-vdW-DF2, so their agreement shows little, and RPBE has no dispersion, so it binds large fragments too weakly. A star marks what is adsorbed. Each fragment is alone in its cell on a clean face, where a film that grows is crowded and rough. Energies are electronic, with no zero-point energy unless they say so. Against 15 barriers of small molecules on Ru, Rh, Ir and NiAl, derived from measurements (three are those of functionals that match molecular beams, one of them RPBE), the mean absolute error was 0.41 eV (46% of the mean size) in rev-vdW-DF2, 0.50 (55%) in r²SCAN+rVV10, 0.35 (39%) in optB88-vdW and 0.16 (18%) in RPBE. On average rev-vdW-DF2 put the 7 from the gas 0.56 eV (77%) too low, the 5 splittings on the surface 0.29 eV (31%) too low and the 3 recombinations 0.28 eV (22%) too high. In rev-vdW-DF2, 29 differences between them of over 0.2 eV (0.87 on average) were 58% off, and 86% had the right sign. So rev-vdW-DF2 missed our pass mark (0.2 eV and 25%, with differences under 50% off and 85% right in sign). RPBE met it. Trends between faces are barely tested. No measured case had a halogen, a precursor or a large ligand, or was on Mo or a silicide. In all 26 whole reactions that were checked against tabulated enthalpies (of metal halides, carbonyls and RuO₄), all four methods put the way from the gaseous precursor to the film too far uphill, by a mean 1.6 to 1.9 eV a molecule (47% to 57% of the mean size). Their spread doesn't show this error, and how it's shared among the steps is unknown."], "members": [{"member": "NiAl(100)", "rev-vdW-DF2": 0.38, "r²SCAN+rVV10": 0.45, "optB88-vdW": 0.42, "RPBE": 0.57}, {"member": "NiAl(110)", "note": "Ni(tmeda)Cl2* is taken as it lands from the gas, with no full bond from its Ni to the slab. A form with one may be much lower, and may be the one in which it lands on another face. ", "rev-vdW-DF2": 0.17, "r²SCAN+rVV10": 0.29, "optB88-vdW": 0.07, "RPBE": 0.16}, {"member": "Ni₂Al₃(10-11)", "r²SCAN+rVV10": 0.69, "optB88-vdW": 0.54, "RPBE": 0.6}]}]}